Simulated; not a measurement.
{"material": "monolayer InSe on ZrC(100)", "family": "contacts to monolayer semiconductors", "design": {"channel": "InSe", "contact": "ZrC", "face": null}, "system": "monolayer InSe on ZrC(100)", "channel": "InSe", "contact": "ZrC", "contact_structure": "rock salt", "contact_face": "(100)", "method": "One unstrained sheet on a slab of the contact, relaxed in r²SCAN+rVV10 by our DFT code, with 0.1 eV of Gaussian smearing, from a structure that the learned potential PET-MAD had chosen and relaxed. The free sheet's HSE06 band edges, with spin–orbit shifts from r²SCAN in VASP, are placed by the electrostatic potential at the sheet's innermost atoms. The values are the cells' weighted mean.", "check_against_measurements": {"summary": "Against published spectra of 18 monolayers on clean conductors (such as those of Bruix et al.), hole barriers were 0.20 eV off (root mean square, and 0.64 at worst), and the change from one channel to another 0.13 eV off, while three monolayer transistors' electron barriers (Xing et al. and Liu et al.) were 0.16 to 0.63 eV under the calculated ones. The change from one contact to another is much less sure: in those spectra it was 0.23 eV off, no better than predicting no change (0.20), and in devices, mostly of thicker flakes that were calculated as one sheet, it was 0.34 eV off against 0.42, a gain that rests on one laboratory's series, with only 5 of 14 large calculated changes measured at half their size or more. One more measured contact gave no result, as its relaxation didn't settle. A later comparison, with one spectrum each of MoSSe, WSSe, PtTe₂, phosphorene, arsenene and PbI₂ (such as that of Sakano et al.), was worse: their hole barriers were 0.38 eV off (0.73 for phosphorene), and a change of channel 0.41 eV, against 0.73 for predicting none. Beyond those, only the dichalcogenides of Mo and W, PtSe₂, InSe and GaSe were compared. The other properties, the metallic compounds and most of the other contacts weren't.", "properties": {"electron barrier": {"bar": "missed, with an error of 0.23 eV in a change of contact in spectra, against 0.20 for predicting no change, though it met the bar in devices and, over all the spectra, for a change of channel", "least_change_taken_as_resolved": "0.45 eV"}, "hole barrier": {"bar": "missed, with an error of 0.23 eV in a change of contact in spectra, against 0.20 for predicting no change, though it met the bar in devices and, over all the spectra, for a change of channel", "least_change_taken_as_resolved": "0.45 eV"}}, "failed": {"a barrier's change between two contacts, against spectra": "an error in a change of 0.23 eV, against a bar of 0.40 and 0.20 for predicting no change, though it beat that against devices"}}, "limits": "This is an ideal, clean and static contact to an undoped sheet, unlike a metal that is evaporated straight onto one. The free sheet's edges are moved rigidly, which leaves out the contact's screening of the gap and the mixing of their states. Barriers read from transistors can be far lower. Only pure Fe, Co and Ni have spin, and no charge density wave is looked for, though a contact's free top layer can relax into one. The sheet can shift one thin slab's work function by up to about 0.3 eV.", "caution": "Some of these results are doubtful; see the notes after them.", "definitions": "The electron barrier is the sheet's conduction edge less the Fermi level, and the hole barrier the Fermi level less its valence edge. The spacing is between the two facing planes of atoms. The work of separation parts the two without letting either relax.", "free_sheet": {"structure": "GaSe type", "lattice_A": [4.007, 4.007], "ionisation_energy_eV": 6.473, "electron_affinity_eV": 4.061}, "values": {"electron_barrier_eV": 0.087, "hole_barrier_eV": 2.325, "work_function_of_slab_underside_eV": 4.124, "vacuum_level_change_on_adding_sheet_eV": 0.085, "rigid_work_of_separation_J_per_m2": 0.552, "spacing_between_outer_planes_A": 2.971}, "cells": [{"contact_thickness": "4 planes", "contact_strains": [0.0435, 0.0041], "area_A2": 69.53, "weight": 0.5, "values": {"electron_barrier_eV": 0.011, "hole_barrier_eV": 2.401, "work_function_of_slab_underside_eV": 4.057, "vacuum_level_change_on_adding_sheet_eV": 0.074, "rigid_work_of_separation_J_per_m2": 0.55, "spacing_between_outer_planes_A": 2.969}, "largest_force_eV_per_A": 0.006, "structure_from_learned_potential": {"cell_A": [[0.0, 6.941, 0.0], [-10.018, -3.47, 0.0], [0.0, 0.0, 29.34]], "symbols": ["In", "In", "Se", "Se", "In", "In", "Se", "Se", "In", "In", "Se", "Se", "In", "In", "Se", "Se", "In", "In", "Se", "Se", "Zr", "Zr", "Zr", "Zr", "Zr", "Zr", "C", "C", "C", "C", "C", "C", "Zr", "Zr", "Zr", "Zr", "Zr", "Zr", "C", "C", "C", "C", "C", "C", "Zr", "Zr", "Zr", "Zr", "Zr", "Zr", "C", "C", "C", "C", "C", "C", "Zr", "Zr", "Zr", "Zr", "Zr", "Zr", "C", "C", "C", "C", "C", "C"], "positions_A": [[-10.71, 4.648, 21.049], [-10.694, 4.656, 18.235], [-10.695, 6.956, 22.34], [-10.656, 6.96, 16.933], [-6.689, 4.644, 21.025], [-6.682, 4.645, 18.199], [-6.69, 6.944, 22.336], [-6.682, 6.976, 16.946], [-8.689, 8.11, 21.059], [-8.69, 8.122, 18.26], [-8.692, 10.436, 22.316], [-8.723, 10.407, 16.922], [-2.669, 4.647, 21.05], [-2.672, 4.653, 18.235], [-2.684, 6.956, 22.34], [-2.708, 6.96, 16.936], [-4.691, 8.11, 21.061], [-4.677, 8.124, 18.262], [-4.687, 10.436, 22.317], [-4.643, 10.406, 16.919], [0.007, -0.002, 13.913], [-3.334, -0.001, 13.932], [-6.676, 0.001, 13.937], [-0.001, 3.469, 13.932], [-3.343, 3.468, 13.912], [-6.677, 3.467, 13.893], [-8.346, -1.72, 13.915], [-1.668, 1.738, 13.917], [-5.008, 1.726, 13.914], [-8.346, 1.726, 13.914], [-1.669, 5.208, 13.917], [-5.008, 5.221, 13.914], [-8.348, 1.735, 11.631], [-1.67, 5.205, 11.631], [-5.009, 5.205, 11.631], [-8.348, -1.735, 11.631], [-1.67, 1.735, 11.631], [-5.009, 1.735, 11.631], [-6.679, 3.47, 11.66], [0.0, 6.941, 11.66], [-3.339, 0.0, 11.66], [-6.679, 0.0, 11.66], [0.0, 3.47, 11.66], [-3.339, 3.47, 11.66], [-6.679, 0.0, 9.33], [0.0, 3.47, 9.33], [-3.339, 3.47, 9.33], [-6.679, 3.47, 9.33], [0.0, 0.0, 9.33], [-3.339, 0.0, 9.33], [-5.009, 1.735, 9.293], [-8.348, 1.735, 9.293], [-1.67, 5.205, 9.293], [-5.009, 5.205, 9.293], [-8.348, -1.735, 9.293], [-1.67, 1.735, 9.293], [-5.009, -1.735, 7.06], [-8.348, -1.735, 7.06], [-1.67, 1.735, 7.06], [-5.009, 1.735, 7.06], [-8.348, 1.735, 7.06], [-1.67, 5.205, 7.06], [-3.339, 0.0, 7.0], [-6.679, 0.0, 7.0], [-10.018, 0.0, 7.0], [-3.339, 3.47, 7.0], [-6.679, 3.47, 7.0], [-10.018, -3.47, 7.0]]}, "structure_after_dft": {"cell_A": [[0.0, 6.941, 0.0], [-10.018, -3.47, 0.0], [0.0, 0.0, 29.34]], "symbols": ["In", "In", "Se", "Se", "In", "In", "Se", "Se", "In", "In", "Se", "Se", "In", "In", "Se", "Se", "In", "In", "Se", "Se", "Zr", "Zr", "Zr", "Zr", "Zr", "Zr", "C", "C", "C", "C", "C", "C", "Zr", "Zr", "Zr", "Zr", "Zr", "Zr", "C", "C", "C", "C", "C", "C", "Zr", "Zr", "Zr", "Zr", "Zr", "Zr", "C", "C", "C", "C", "C", "C", "Zr", "Zr", "Zr", "Zr", "Zr", "Zr", "C", "C", "C", "C", "C", "C"], "positions_A": [[-10.716, 4.632, 20.987], [-10.676, 4.683, 18.193], [-10.691, 6.94, 22.273], [-10.682, 6.985, 16.91], [-6.688, 4.625, 20.954], [-6.686, 4.681, 18.15], [-6.688, 6.921, 22.265], [-6.687, 7.009, 16.93], [-8.684, 8.093, 20.997], [-8.708, 8.157, 18.213], [-8.69, 10.424, 22.24], [-8.711, 10.433, 16.867], [-2.66, 4.632, 20.986], [-2.697, 4.683, 18.192], [-2.685, 6.94, 22.273], [-2.691, 6.986, 16.91], [-4.692, 8.092, 20.996], [-4.666, 8.157, 18.213], [-4.686, 10.424, 22.239], [-4.662, 10.432, 16.866], [0.011, -0.003, 13.912], [-3.33, -0.002, 13.925], [-6.679, -0.0, 13.928], [-0.009, 3.468, 13.925], [-3.35, 3.468, 13.912], [-6.678, 3.468, 13.898], [-8.346, -1.726, 13.937], [-1.668, 1.739, 13.94], [-5.01, 1.732, 13.936], [-8.347, 1.732, 13.936], [-1.671, 5.209, 13.94], [-5.011, 5.215, 13.937], [-8.348, 1.735, 11.652], [-1.67, 5.205, 11.652], [-5.009, 5.205, 11.652], [-8.348, -1.735, 11.652], [-1.67, 1.735, 11.652], [-5.009, 1.735, 11.652], [-6.679, 3.47, 11.67], [0.0, 6.941, 11.67], [-3.339, 0.0, 11.67], [-6.679, 0.0, 11.67], [0.0, 3.47, 11.67], [-3.339, 3.47, 11.67], [-6.679, 0.0, 9.344], [0.0, 3.47, 9.344], [-3.339, 3.47, 9.344], [-6.679, 3.47, 9.344], [0.0, 0.0, 9.344], [-3.339, 0.0, 9.344], [-5.009, 1.735, 9.317], [-8.348, 1.735, 9.317], [-1.67, 5.205, 9.317], [-5.009, 5.205, 9.317], [-8.348, -1.735, 9.317], [-1.67, 1.735, 9.317], [-5.009, -1.735, 7.094], [-8.348, -1.735, 7.094], [-1.67, 1.735, 7.094], [-5.009, 1.735, 7.094], [-8.348, 1.735, 7.094], [-1.67, 5.205, 7.094], [-3.339, 0.0, 7.044], [-6.679, 0.0, 7.044], [-10.018, 0.0, 7.044], [-3.339, 3.47, 7.044], [-6.679, 3.47, 7.044], [-10.018, -3.47, 7.044]]}}, {"contact_thickness": "5 planes", "contact_strains": [0.0435, 0.0041], "area_A2": 69.53, "weight": 0.5, "values": {"electron_barrier_eV": 0.164, "hole_barrier_eV": 2.248, "work_function_of_slab_underside_eV": 4.191, "vacuum_level_change_on_adding_sheet_eV": 0.096, "rigid_work_of_separation_J_per_m2": 0.553, "spacing_between_outer_planes_A": 2.974}, "largest_force_eV_per_A": 0.007, "structure_from_learned_potential": {"cell_A": [[0.0, 6.941, 0.0], [-10.018, -3.47, 0.0], [0.0, 0.0, 31.677]], "symbols": ["In", "In", "Se", "Se", "In", "In", "Se", "Se", "In", "In", "Se", "Se", "In", "In", "Se", "Se", "In", "In", "Se", "Se", "Zr", "Zr", "Zr", "Zr", "Zr", "Zr", "C", "C", "C", "C", "C", "C", "Zr", "Zr", "Zr", "Zr", "Zr", "Zr", "C", "C", "C", "C", "C", "C", "Zr", "Zr", "Zr", "Zr", "Zr", "Zr", "C", "C", "C", "C", "C", "C", "Zr", "Zr", "Zr", "Zr", "Zr", "Zr", "C", "C", "C", "C", "C", "C", "Zr", "Zr", "Zr", "Zr", "Zr", "Zr", "C", "C", "C", "C", "C", "C"], "positions_A": [[-8.03, 4.644, 23.399], [-8.016, 4.654, 20.599], [-8.026, 6.971, 24.653], [-7.982, 6.937, 19.259], [-4.031, 4.652, 23.385], [-4.015, 4.656, 20.572], [-4.017, 6.96, 24.677], [-3.978, 6.961, 19.271], [-6.007, 8.122, 23.385], [-6.01, 8.125, 20.572], [-6.021, 10.431, 24.677], [-6.047, 10.431, 19.274], [-0.01, 4.649, 23.362], [-0.003, 4.647, 20.538], [-0.011, 6.948, 24.674], [-0.002, 6.977, 19.284], [-2.009, 8.114, 23.398], [-2.01, 8.123, 20.598], [-2.012, 10.441, 24.652], [-2.042, 10.408, 19.261], [0.002, -0.0, 16.273], [-3.34, -0.002, 16.267], [-6.682, -0.003, 16.248], [0.001, 3.466, 16.23], [-3.334, 3.467, 16.249], [-6.675, 3.469, 16.268], [-8.348, -1.743, 16.256], [-1.667, 1.727, 16.256], [-5.006, 1.741, 16.26], [-8.347, 1.751, 16.257], [-1.669, 5.222, 16.257], [-5.009, 5.211, 16.26], [-8.348, 1.735, 13.97], [-1.67, 5.205, 13.97], [-5.009, 5.205, 13.97], [-8.348, -1.735, 13.97], [-1.67, 1.735, 13.97], [-5.009, 1.735, 13.97], [-6.679, 3.47, 14.0], [0.0, 6.941, 14.0], [-3.339, 0.0, 14.0], [-6.679, 0.0, 14.0], [0.0, 3.47, 14.0], [-3.339, 3.47, 14.0], [-6.679, 0.0, 11.648], [0.0, 3.47, 11.648], [-3.339, 3.47, 11.648], [-6.679, 3.47, 11.648], [0.0, 0.0, 11.648], [-3.339, 0.0, 11.648], [-5.009, 1.735, 11.642], [-8.348, 1.735, 11.642], [-1.67, 5.205, 11.642], [-5.009, 5.205, 11.642], [-8.348, -1.735, 11.642], [-1.67, 1.735, 11.642], [-5.009, -1.735, 9.334], [-8.348, -1.735, 9.334], [-1.67, 1.735, 9.334], [-5.009, 1.735, 9.334], [-8.348, 1.735, 9.334], [-1.67, 5.205, 9.334], [-3.339, 0.0, 9.303], [-6.679, 0.0, 9.303], [-10.018, 0.0, 9.303], [-3.339, 3.47, 9.303], [-6.679, 3.47, 9.303], [-10.018, -3.47, 9.303], [-3.339, 3.47, 7.068], [-6.679, 3.47, 7.068], [-10.018, 3.47, 7.068], [-3.339, 0.0, 7.068], [-6.679, 0.0, 7.068], [-10.018, 0.0, 7.068], [-1.67, 5.205, 7.0], [-5.009, -1.735, 7.0], [-8.348, -1.735, 7.0], [-1.67, 1.735, 7.0], [-5.009, 1.735, 7.0], [-8.348, 1.735, 7.0]]}, "structure_after_dft": {"cell_A": [[0.0, 6.941, 0.0], [-10.018, -3.47, 0.0], [0.0, 0.0, 31.677]], "symbols": ["In", "In", "Se", "Se", "In", "In", "Se", "Se", "In", "In", "Se", "Se", "In", "In", "Se", "Se", "In", "In", "Se", "Se", "Zr", "Zr", "Zr", "Zr", "Zr", "Zr", "C", "C", "C", "C", "C", "C", "Zr", "Zr", "Zr", "Zr", "Zr", "Zr", "C", "C", "C", "C", "C", "C", "Zr", "Zr", "Zr", "Zr", "Zr", "Zr", "C", "C", "C", "C", "C", "C", "Zr", "Zr", "Zr", "Zr", "Zr", "Zr", "C", "C", "C", "C", "C", "C", "Zr", "Zr", "Zr", "Zr", "Zr", "Zr", "C", "C", "C", "C", "C", "C"], "positions_A": [[-8.03, 4.626, 23.332], [-8.006, 4.689, 20.548], [-8.024, 6.957, 24.575], [-8.001, 6.964, 19.2], [-4.035, 4.635, 23.322], [-3.998, 4.684, 20.528], [-4.011, 6.944, 24.607], [-4.002, 6.986, 19.244], [-6.0, 8.105, 23.322], [-6.034, 8.154, 20.527], [-6.023, 10.414, 24.607], [-6.03, 10.457, 19.245], [-0.009, 4.629, 23.291], [-0.007, 4.681, 20.486], [-0.008, 6.926, 24.6], [-0.007, 7.01, 19.264], [-2.004, 8.097, 23.332], [-2.027, 8.159, 20.548], [-2.011, 10.427, 24.576], [-2.031, 10.434, 19.201], [-0.0, -0.0, 16.258], [-3.348, -0.002, 16.255], [-6.689, -0.002, 16.243], [0.0, 3.468, 16.23], [-3.329, 3.468, 16.243], [-6.67, 3.468, 16.255], [-8.349, -1.74, 16.265], [-1.668, 1.731, 16.265], [-5.01, 1.738, 16.27], [-8.351, 1.745, 16.266], [-1.667, 5.215, 16.267], [-5.007, 5.208, 16.27], [-8.348, 1.735, 13.98], [-1.67, 5.205, 13.98], [-5.009, 5.205, 13.98], [-8.348, -1.735, 13.98], [-1.67, 1.735, 13.98], [-5.009, 1.735, 13.98], [-6.679, 3.47, 14.006], [0.0, 6.941, 14.006], [-3.339, 0.0, 14.006], [-6.679, 0.0, 14.006], [0.0, 3.47, 14.006], [-3.339, 3.47, 14.006], [-6.679, 0.0, 11.662], [0.0, 3.47, 11.662], [-3.339, 3.47, 11.662], [-6.679, 3.47, 11.662], [0.0, 0.0, 11.662], [-3.339, 0.0, 11.662], [-5.009, 1.735, 11.657], [-8.348, 1.735, 11.657], [-1.67, 5.205, 11.657], [-5.009, 5.205, 11.657], [-8.348, -1.735, 11.657], [-1.67, 1.735, 11.657], [-5.009, -1.735, 9.344], [-8.348, -1.735, 9.344], [-1.67, 1.735, 9.344], [-5.009, 1.735, 9.344], [-8.348, 1.735, 9.344], [-1.67, 5.205, 9.344], [-3.339, 0.0, 9.311], [-6.679, 0.0, 9.311], [-10.018, 0.0, 9.311], [-3.339, 3.47, 9.311], [-6.679, 3.47, 9.311], [-10.018, -3.47, 9.311], [-3.339, 3.47, 7.092], [-6.679, 3.47, 7.092], [-10.018, 3.47, 7.092], [-3.339, 0.0, 7.092], [-6.679, 0.0, 7.092], [-10.018, 0.0, 7.092], [-1.67, 5.205, 7.042], [-5.009, -1.735, 7.042], [-8.348, -1.735, 7.042], [-1.67, 1.735, 7.042], [-5.009, 1.735, 7.042], [-8.348, 1.735, 7.042]]}}], "notes_on_the_results": {"notes": ["in the slab's own method the sheet's conduction edge lies at −0.06 eV from the Fermi level, so with 0.1 eV of smearing electrons enter that band and hold the Fermi level there; the electron barrier uses HSE06's edge with its spin–orbit shift, which lies at +0.15 eV from that one", "some of the sheet's atoms lie about a bond's length from the contact's, so mixed states may lie in its gap"]}, "run_times": ["starting structure from the learned potential PET-MAD, 2 runs (68 to 80 atoms): 58 s each on 16 vCPUs (AMD EPYC).", "r²SCAN+rVV10 relaxation in our DFT code, 2 runs (68 to 80 atoms): 197 to 375 s each on 16 vCPUs (AMD EPYC, Intel Xeon).", "r²SCAN+rVV10 single point in our DFT code, 2 runs (68 to 80 atoms): 95 to 171 s each on 60 vCPUs (AMD EPYC, Intel Xeon).", "r²SCAN+rVV10 single points on the whole and its two parts in our DFT code, 2 runs (68 to 80 atoms): 156 to 465 s each on 16 vCPUs (AMD EPYC, Intel Xeon)."]}